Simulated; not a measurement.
{"formula": "Rb2Mg5As4", "space_group": "Cmcm", "property": "point defect", "of": {"defect": "Sc on Mg's site", "site": ["Mg", "8f", 0, 0.3588, 0.6093]}, "method": {"name": "HSE06 supercell at one k-point, with the atoms held where r²SCAN+rVV10 left them after a search in PBEsol, and corrected for its size", "program": "VASP 6.6.1, with our DFT code for the band gap and the permittivities, and pydefect 0.10.1 for the correction"}, "notes": ["Charges from +1 to −3 were calculated, in a supercell of 66 atoms whose images lie 12.2 Å apart. There, at one mean-value k-point, away from Γ, VASP relaxed 22 defect structures with PBEsol, and then, with r²SCAN+rVV10, the best at each charge that the defect held. A relaxation stops, often at its first step in the second functional, once it is predicted to gain under 4 meV more in the first or 8 meV in the second, and that gain is counted. One that runs out of steps may have up to 50 meV left. The size correction (after Kumagai and Oba) uses a static permittivity of 11.1 to 12.8 by axis. Of three sites it is on the one that is lowest at a charge of +1, by 0.04 and 0.11 eV in PBEsol. Its other charges were started only there, and on another site its levels may differ.", "Where Sc has a partly filled d or f shell, its levels are less sure, since its structures and spins come from semilocal functionals, and a hybrid too can misplace such a shell.", "Only the nearest neighbours are listed, so longer bonds may be left out.", "The remaining notes are on the crystal's structure and ground state.", "The gap in r²SCAN+rVV10 is typically 20 to 30% too narrow, by our tests."], "caution": "Some of these results are doubtful; see the notes after them.", "values": {"host_band_gap_eV": 2.1, "stable_charges": [1, 0], "further_charges_may_be_stable": true, "transition_levels": [{"charges": "+1/0", "above_valence_band_eV": null, "below_conduction_band_eV": null}]}, "structure": {"cell": {"a": 12.218, "b": 7.332, "c": 12.309}, "sites": [["Rb", "8e", 0.2123, 0, 0], ["Mg", "4c", 0, 0.0061, 0.25], ["Mg", "8f", 0, 0.3588, 0.6093], ["Mg", "8g", 0.1441, 0.3741, 0.25], ["As", "8f", 0, 0.2726, 0.0964], ["As", "8g", 0.1567, 0.7452, 0.25]], "relaxed_in": "r²SCAN+rVV10", "starting_structure": "a guess, made by putting other elements into another crystal's structure, and relaxing or resizing it with learned potentials"}, "ground_state": {"method": "r²SCAN+rVV10", "program": "our DFT code", "energy_above_hull_meV_per_atom": 0, "magnetic_order": "none"}, "notes_on_the_results": {"notes": ["VASP then ran HSE06 on three of the defect's structures and on the perfect cell, with the atoms held. Those are the states that were stable in r²SCAN or might become so, with any other spin that lay lowest in PBEsol but that neither of the two could hold, and the hybrid hasn't tested any other charge. The valence-band top is the perfect cell's highest level, moved by r²SCAN's step from its k-point to the true top, and the gap of 2.1 eV is HSE06's by our DFT code.", "As the Fermi level rises through the gap, the defect's charge goes from +1 to 0. (+1/0) isn't settled: at a charge of 0, the study in r²SCAN, with self-interaction taken out, traps its electron, and the hybrid binds it less than that study does, and by under 0.6 eV if at all, on a structure from that study. It isn't known whether the defect can turn negative.", "Counting from the valence-band top, the study from r²SCAN+rVV10's energies, in the same gap, has (+1/0) at 1.73 eV. That study's energy at a charge of 0 isn't plain r²SCAN's, whose self-interaction tends to spread a carrier. The trapped electron's energy is taken from its orbital, as calculated in the same structure without that carrier.", "At a charge of +1, it has 4 As at 2.63 to 2.66 Å and 2 Mg at 3.22 Å, where Mg had 4 As at 2.61 to 2.71 Å and 2 Mg at 3.15 Å.", "With self-interaction taken out, the study in r²SCAN traps an electron 0.37 eV from the conduction-band bottom, at a charge of 0. Methods can differ by half an eV or more on such a carrier, even on one structure.", "These further numbers aren't settled. A state at a charge of 0 isn't counted, since a carrier is bound less than in r²SCAN with its self-interaction taken out. If it is counted, then by HSE06's own states, at +1 and 0, (+1/0) lies 0.04 eV below the conduction-band bottom.", "No starting structure put a second electron into the first one's distortion, so a state with two may lie lower than any here, which would deepen its level or add one."], "on_the_method": {"known_error": "Twenty donors' levels were 0.13 eV from measured ones on average, but the eight deeper than 0.1 eV were 0.3 off and the worst 1.2."}}, "run_times": {"this_property": ["Our DFT code, r²SCAN single point (22 atoms, 16 k-points): 16 s on 4 vCPUs (Intel Xeon).", "Our DFT code, r²SCAN single point (22 atoms, 81 k-points): 9 s on 16 vCPUs (AMD EPYC).", "Our DFT code, r²SCAN single point with band energies, 2 runs (22 atoms, 16 k-points): 6 s (bands at 17 k-points) and 18 s (bands at 43 k-points) on 16 vCPUs.", "Our DFT code, r²SCAN single point with band energies, 2 runs (22 atoms): 28 s (16 k-points, bands at 8 k-points) and 37 s (32 k-points, bands at 4 k-points) on 4 vCPUs (Intel Xeon).", "Our DFT code, HSE06 single point with band energies (22 atoms, 24 k-points, bands at 1 k-point): 1.9 min on 32 vCPUs (Intel Xeon).", "Our DFT code, r²SCAN DFPT Γ-point phonons, permittivity and Born charges with their ground state (22 atoms, 32 k-points, further k-points of its own for the field's response): 2.5 min on 16 vCPUs (AMD EPYC).", "pydefect, finite-size charge corrections, 35 runs: 1 to 3 s each on 4 vCPUs, summing to 81 s.", "Its runs, timed or not, include those on the perfect crystal, and the semilocal search for the defect's structures."]}}